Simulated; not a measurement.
{"formula": "C18H8N4O2", "space_group": "C2/m", "property": "Bader charges", "method": {"name": "r²SCAN+rVV10, with Bader's analysis of the density", "program": "our DFT code", "known_error": "In our tests on over 100 crystals, our DFT code's and VASP's mean charges of an element differed by 0.01 e in the median, and by about 0.3 e at most, in perchlorates, where our DFT code's match a calculation with all the electrons."}, "notes": ["Sites are numbered by element in the order of the structure's list, and are given only where an element's atoms differ by 0.05 e or more.", "A Bader charge is not an oxidation state: in a salt it's usually smaller, and in an alloy it also counts how the atoms share the space.", "Our own script averages the atoms' charges, and gives any maximum of the density on a bond between two like atoms of a non-metal or metalloid to those atoms."], "caution": "The crystal's structure or ground state is in some doubt; see the notes after the results.", "values": {"mean_charges_e": {"C": 0.35, "H": 0.12, "O": -1.18, "N": -1.24}, "charges_of_unlike_sites_e": {"C1": 1.01, "C2": 0.51, "C3": 0.62, "C4": -0.04, "C5": -0.01, "H1": 0.1, "H2": 0.15}, "mean_basin_volumes_Å3": {"C": 8.9, "H": 5.6, "O": 17.9, "N": 15.0}}, "structure": {"cell": {"a": 10.333, "b": 15.953, "c": 3.683, "beta": 93.72}, "sites": [["C", "4i", 0.1281, 0, 0.2057], ["C", "8j", 0.0611, 0.2306, 0.1012], ["C", "8j", 0.0603, 0.3729, 0.1033], ["C", "8j", 0.0618, 0.0794, 0.0989], ["C", "8j", 0.1213, 0.154, 0.1977], ["H", "8j", 0.1076, 0.4313, 0.186], ["H", "8j", 0.2133, 0.1553, 0.3565], ["O", "4i", 0.2338, 0, 0.3788], ["N", "8j", 0.1205, 0.3036, 0.2046]], "relaxed_in": "r²SCAN+rVV10", "starting_structure": "a measured one from the Crystallography Open Database"}, "ground_state": {"method": "r²SCAN+rVV10", "program": "our DFT code", "energy_above_hull_meV_per_atom": 273, "magnetic_order": "none"}, "notes_on_the_results": {"notes": ["The remaining notes are on the crystal's structure and ground state.", "Its volume ends 6% smaller than in the measured structure from which it began. The calculation leaves out thermal and zero-point expansion.", "In our tests on crystals of molecules, so narrow a gap in r²SCAN+rVV10 was typically 25 to 40% narrower than HSE06's, which may itself be too narrow."]}, "run_times": {"this_property": ["Our DFT code, r²SCAN+rVV10 single point with Bader charges (32 atoms, 144 k-points): 13 s on 16 vCPUs (AMD EPYC)."]}}